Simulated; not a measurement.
{"formula": "Sr3PtBi3", "space_group": "C2/m", "property": "plasma frequency and Fermi velocity", "method": {"name": "r²SCAN+rVV10", "program": "The DFT code and BoltzTraP2 26.3.1", "known_error": "In our tests on 28 metals, its plasma frequencies missed the measured ones by 13% in the median and were mostly too high, most of all in the magnets Fe and FeSn, at 1.7 and 2.6 times the measured."}, "notes": ["BoltzTraP2 interpolated the bands from 2998 irreducible k-points. The sums over the Fermi surface are at 300 K, without spin–orbit coupling. The plasma frequency is Drude's, unscreened. All electrons are taken to have one mean free path λ, which isn't calculated. Correlations that make electrons heavier are left out."], "structure": {"cell": {"a": 12.104, "b": 4.768, "c": 16.146, "beta": 106.98}, "sites": [["Sr", "4i", 0.0408, 0, 0.3876], ["Sr", "4i", 0.0671, 0, 0.915], ["Sr", "4i", 0.2656, 0, 0.2416], ["Pt", "4i", 0.2399, 0, 0.6087], ["Bi", "4i", 0.3396, 0, 0.9178], ["Bi", "4i", 0.3506, 0, 0.4665], ["Bi", "4i", 0.4393, 0, 0.756]], "relaxed_in": "r²SCAN+rVV10", "starting_structure": "a calculated one from the Alexandria database"}, "values": {"plasma_frequency_eV": 1.95, "rms_fermi_velocity_1e5_m_per_s": 3.43, "resistivity_times_mean_free_path_1e-16_ohm_m2": 49.8, "lowest_plasma_frequency_eV": 1.49, "highest_plasma_frequency_eV": 2.15, "resistivity_times_mean_free_path_along_best_axis_1e-16_ohm_m2": 40.4, "resistivity_times_mean_free_path_along_worst_axis_1e-16_ohm_m2": 78.0}, "ground_state": {"method": "r²SCAN+rVV10", "program": "dft", "energy_above_hull_meV_per_atom": 72, "magnetic_order": "none"}, "notes_on_the_results": {"notes": ["The plasma frequency is 2.15 eV along b, 2.13 at 4° from [10−1] and 1.49 at 21° from [101], with a root mean square of 1.95. On their own k-mesh, these sums have 0.39 states per eV and atom at the Fermi level.", "The resistivity times λ is 40.4 × 10⁻¹⁶ Ω m² at 2° from [10−1], 44.0 along b and 78.0 at 19° from [101], with a harmonic mean of 49.8.", "The remaining notes are on the crystal's structure and ground state.", "Spin–orbit coupling takes the ground state's density of states at the Fermi level from 0.41 to 0.49 per eV per atom."]}, "run_times": {"this_property": ["r²SCAN+rVV10 single point with band energies, 11 runs (14 atoms, 120 k-points): from 15 s (bands at 58 k-points) to 2.5 min (bands at 999 k-points) on 16 vCPUs, summing to 13 min.", "BoltzTraP2, band interpolation and Boltzmann transport, 5 runs (14 atoms, 7 bands): from 2 s (58 irreducible k-points) to 49 s (2,998 irreducible k-points) on 4 vCPUs (AMD EPYC), summing to 61 s.", "Together these used 3.6 vCPU-hours."]}}